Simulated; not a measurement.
{"material": "amorphous SiO₂/largely crystalline HfO₂ with an oxide layer of 75% Ta and 25% P", "family": "dipole layers between amorphous silica and largely crystalline hafnia", "design": {"dopant": "Ta", "codopant": "P", "share": 25}, "added_cations_1e14_per_cm2": {"P": 1.81, "Ta": 5.44}, "method": "Learned potentials made this structure. NEP89 quenched the two films, and PET-MAD relaxed them, and then, with every mass set to 25 u, melted the middle of the stack at 5000 K, held it at 3200 K for 4.5 ps, cooled it to 1400 K in 9 ps and then to 100 K, and relaxed it. r²SCAN at 500 eV (PAW, Γ point, dipole correction) then relaxed it for up to 12 steps, towards 0.12 eV/Å. Atoms tagged 0 stayed where the potentials put them, and those tagged 2 moved as one body. The undoped stacks' and crystalline oxides' values were calculated beforehand in the DFT code, with the same PAW files. A threshold shift is the vacuum step of a blank, which is the same stack with a layer of HfO₂, less this stack's. In trials with P alone, no chain of bonds joined the silica to the hafnia in 3 of 16 cells. The shift of such a cell is that of two separate faces with the oxide between them, and not of a bonded gate stack.", "check_against_measurements": "This method missed its check: for six elements, differences between mean shifts were 0.32 V off, where 0.25 was allowed and predicting no change gives 0.44. That supports a large change's direction, and not its size. The other quantities are unchecked.", "limits": "There is no silicon channel, gate metal or fixed charge, and the layer was put at the interface by hand. The potentials have no explicit long-range electrostatics. PET-MAD's energies favour large dipoles more than r²SCAN's do, so it probably exaggerates differences between layers. The slab's free faces can set its gap. The melt's height is fixed by an assumed volume for each oxide, which the added thickness mostly repeats.", "note": "This is one small glass. Its step scatters from glass to glass by 0.6 to 1.2 V, depending on the layer, so only the mean of many is a prediction. A state's shares are as the DFT code divides it among the atoms, and another division would give other shares.", "zero_of_the_shifts": "The blank only adds HfO₂ to HfO₂, which should shift nothing, yet its vacuum step lies 0.26 ± 0.05 V from that of the stack with no layer, for an unknown cause. So the zero of these shifts is unsure by about that much, and those from the blank were mostly more negative than the measured ones. This layer's mean shift is negative from the blank and positive from the stack with no layer, so the calculation doesn't show which way it moves a threshold.", "threshold_shift_of_all_cells_V": {"mean": -0.209, "standard_error": 0.077, "cells": 125, "mean_from_the_stack_with_no_layer": 0.042}, "r2SCAN": {"vacuum_step_hafnia_less_silica_eV": -2.291, "slab_gap_eV": 3.523, "highest_filled_state_shares": {"O": 0.95, "Si": 0.04, "Hf": 0.0, "Ta": 0.0, "P": 0.0}, "lowest_empty_state_shares": {"O": 0.4, "Si": 0.0, "Hf": 0.58, "Ta": 0.01, "P": 0.0}, "threshold_shift_V": 1.744, "largest_force_left_eV_per_angstrom": 0.728, "dopants": {"P": {"effective_coordination_number": 3.91, "oxygen_bond_angstrom": 1.535, "share_of_its_oxygens_on_Si": 0.12, "share_of_its_oxygens_on_Hf": 0.62}, "Ta": {"effective_coordination_number": 4.97, "oxygen_bond_angstrom": 1.934, "share_of_its_oxygens_on_Si": 0.33, "share_of_its_oxygens_on_Hf": 0.56}}, "Si_O_Si_bridges": 42, "oxygens_on_one_Si": 12, "O_O_bonds": 0}, "structure_from_the_learned_potentials": {"cell_angstrom": [10.5, 10.5, 30.0], "elements": "O O Si Si O O O O O Si O O O Si Si Si O O Si O Si O O Si O Si O Si O O O O O O O Si Si O Si O Si Si Si O O O Si Si O Si O O O O Si O O Si O O O O O O Si O O O O O Si O Hf O O O O Hf Hf Hf O O O O O Hf O Hf O Hf O O O O Hf Hf O O Hf O O O Hf Hf Hf O O O O Hf O O Hf O O Hf Hf O O O O O O O O Hf O Hf O O O O Hf O O O Hf Hf O Hf O O Hf O O O O O Ta O O O Ta O O O O O O P O O O P O Ta Ta Ta O O O Ta", "tags": "0101110001010011111010110011101101100000001000010100000110111011010100112212122211112121211122221212111212221122211211221221111211121221222112121111111111111111111111111111", "positions_angstrom": [[4.548, 9.423, 6.375], [9.296, 3.464, 9.698], [1.286, 8.733, 8.984], [2.394, 2.043, 9.319], [9.034, 3.287, 15.041], [3.095, 1.18, 10.499], [8.358, 1.677, 8.545], [8.595, 7.397, 7.839], [8.01, 4.345, 7.65], [3.897, 6.365, 10.27], [7.079, 8.586, 5.886], [9.252, 8.627, 11.327], [4.397, 6.359, 8.762], [4.321, 5.8, 7.265], [1.266, 8.819, 17.826], [5.035, 8.663, 11.908], [8.773, 5.98, 10.068], [7.663, 8.474, 16.314], [9.373, 4.624, 10.823], [0.946, 1.65, 8.527], [9.656, 6.498, 8.791], [2.76, 8.645, 8.297], [5.915, 1.251, 9.881], [4.954, 4.243, 12.334], [8.089, 6.135, 5.659], [7.242, 4.876, 6.306], [8.028, 1.583, 13.105], [4.685, 1.235, 11.024], [4.05, 7.836, 10.922], [6.336, 0.711, 5.403], [1.149, 9.475, 10.423], [2.348, 6.099, 10.089], [6.229, 2.314, 7.443], [4.853, 7.892, 13.372], [2.31, 3.836, 18.349], [0.662, 1.818, 6.916], [0.393, 9.435, 6.309], [3.767, 2.085, 8.377], [6.037, 2.273, 5.845], [2.039, 2.406, 6.341], [8.977, 3.139, 8.114], [6.831, 1.205, 8.443], [0.22, 9.26, 11.752], [0.237, 0.528, 6.01], [6.647, 10.227, 7.822], [4.456, 2.57, 5.704], [3.451, 2.866, 6.96], [7.896, 8.335, 12.175], [1.895, 8.942, 5.868], [1.284, 4.966, 9.727], [9.952, 2.892, 6.831], [6.951, 3.549, 5.334], [3.434, 4.455, 7.242], [9.718, 8.455, 5.716], [8.378, 7.651, 6.251], [4.665, 2.629, 11.96], [2.099, 3.58, 9.664], [3.227, 8.516, 6.723], [6.535, 8.38, 11.323], [0.428, 4.942, 11.085], [4.798, 10.292, 11.856], [3.613, 6.975, 6.395], [8.917, 4.184, 12.279], [4.586, 5.14, 11.045], [6.135, 9.835, 6.325], [0.196, 5.167, 8.434], [0.512, 7.299, 9.161], [7.708, 9.572, 13.269], [0.296, 9.447, 7.922], [5.799, 5.492, 6.699], [4.187, 6.663, 14.255], [7.957, 7.052, 13.137], [1.597, 0.048, 23.137], [5.432, 8.802, 22.658], [6.641, 7.108, 21.091], [0.229, 0.052, 24.61], [6.501, 4.301, 12.617], [9.434, 1.798, 24.237], [1.596, 7.048, 23.136], [9.434, 8.796, 24.24], [4.681, 6.808, 15.857], [0.471, 8.744, 19.259], [8.334, 0.649, 15.797], [9.401, 0.483, 20.68], [5.477, 7.051, 24.616], [2.524, 8.888, 20.408], [8.289, 0.048, 24.665], [2.636, 5.337, 19.89], [2.709, 1.798, 22.853], [9.516, 5.147, 20.683], [2.854, 6.208, 18.066], [2.753, 1.273, 16.395], [0.23, 7.051, 24.61], [8.289, 3.548, 24.664], [4.181, 8.797, 24.241], [6.846, 7.048, 23.142], [4.205, 9.835, 20.576], [0.182, 5.304, 22.653], [7.226, 9.96, 17.417], [7.957, 1.798, 22.854], [3.305, 1.562, 19.272], [6.733, 0.161, 21.058], [5.971, 5.341, 20.304], [1.596, 3.548, 23.136], [4.658, 2.148, 20.673], [8.288, 7.047, 24.667], [5.477, 0.05, 24.614], [7.958, 5.299, 22.853], [6.406, 3.27, 15.014], [9.32, 2.273, 16.726], [7.96, 8.797, 22.854], [5.478, 3.55, 24.616], [4.181, 5.298, 24.242], [2.611, 6.929, 14.433], [1.523, 3.547, 21.032], [4.182, 1.797, 24.243], [7.791, 1.705, 20.108], [7.834, 9.064, 19.32], [0.182, 8.802, 22.653], [5.431, 5.303, 22.659], [9.41, 7.064, 21.033], [0.229, 3.549, 24.608], [3.036, 3.549, 24.664], [8.327, 1.053, 18.271], [6.526, 3.318, 21.019], [0.473, 1.836, 20.572], [9.263, 3.045, 20.685], [6.846, 0.047, 23.142], [1.541, 0.065, 21.021], [5.806, 1.749, 19.141], [7.344, 5.695, 15.759], [3.037, 0.048, 24.665], [5.92, 8.837, 20.348], [0.182, 1.803, 22.651], [2.71, 8.798, 22.85], [1.903, 6.991, 20.975], [9.433, 5.298, 24.238], [6.845, 3.548, 23.142], [5.43, 1.803, 22.658], [8.441, 7.177, 15.029], [4.367, 6.816, 19.941], [3.036, 7.048, 24.663], [9.422, 8.917, 20.52], [2.709, 5.298, 22.852], [1.922, 9.773, 15.081], [4.783, 3.304, 17.101], [0.203, 4.004, 16.78], [5.698, 5.565, 18.127], [4.492, 7.021, 17.779], [10.359, 0.116, 12.612], [5.476, 0.376, 16.944], [5.562, 8.573, 18.321], [0.987, 7.836, 14.655], [0.98, 8.274, 12.775], [2.81, 8.774, 18.373], [0.23, 2.453, 18.568], [4.19, 4.103, 20.369], [10.275, 6.446, 14.77], [0.386, 5.035, 19.135], [1.527, 0.426, 15.97], [0.951, 10.368, 17.338], [9.772, 8.981, 14.74], [0.92, 7.819, 16.672], [0.824, 3.869, 18.133], [7.819, 3.441, 17.508], [7.848, 3.335, 13.595], [9.023, 0.132, 14.031], [4.28, 1.629, 17.628], [7.852, 5.193, 19.749], [4.321, 5.151, 13.61], [0.377, 1.277, 15.427], [6.482, 4.256, 16.577]]}, "structure_after_r2SCAN": {"cell_angstrom": [10.5, 10.5, 30.0], "elements": "O O Si Si O O O O O Si O O O Si Si Si O O Si O Si O O Si O Si O Si O O O O O O O Si Si O Si O Si Si Si O O O Si Si O Si O O O O Si O O Si O O O O O O Si O O O O O Si O Hf O O O O Hf Hf Hf O O O O O Hf O Hf O Hf O O O O Hf Hf O O Hf O O O Hf Hf Hf O O O O Hf O O Hf O O Hf Hf O O O O O O O O Hf O Hf O O O O Hf O O O Hf Hf O Hf O O Hf O O O O O Ta O O O Ta O O O O O O P O O O P O Ta Ta Ta O O O Ta", "tags": "0101110001010011111010110011101101100000001000010100000110111011010100112212122211112121211122221212111212221122211211221221111211121221222112121111111111111111111111111111", "positions_angstrom": [[4.548, 9.423, 6.375], [9.336, 3.463, 9.688], [1.286, 8.733, 8.984], [2.394, 2.027, 9.313], [9.366, 2.209, 14.483], [3.078, 1.098, 10.454], [8.358, 1.677, 8.545], [8.595, 7.397, 7.839], [8.01, 4.345, 7.65], [3.943, 6.293, 10.272], [7.079, 8.586, 5.886], [9.392, 8.675, 11.216], [4.397, 6.359, 8.762], [4.321, 5.8, 7.265], [1.896, 8.357, 17.568], [5.194, 8.617, 11.839], [8.776, 5.957, 10.061], [8.044, 8.094, 16.14], [9.414, 4.614, 10.824], [0.946, 1.65, 8.527], [9.662, 6.492, 8.784], [2.76, 8.645, 8.297], [5.905, 1.238, 9.868], [5.13, 4.046, 12.171], [8.089, 6.135, 5.659], [7.242, 4.876, 6.306], [7.963, 1.039, 12.667], [4.661, 1.147, 10.981], [4.174, 7.734, 10.956], [6.336, 0.711, 5.403], [1.265, 9.545, 10.359], [2.387, 6.082, 10.098], [6.229, 2.314, 7.443], [5.196, 7.808, 13.295], [2.774, 3.383, 17.923], [0.662, 1.818, 6.916], [0.393, 9.435, 6.309], [3.767, 2.085, 8.377], [6.037, 2.273, 5.845], [2.039, 2.406, 6.341], [8.977, 3.139, 8.114], [6.831, 1.205, 8.443], [0.389, 9.211, 11.668], [0.237, 0.528, 6.01], [6.647, 10.227, 7.822], [4.456, 2.57, 5.704], [3.451, 2.866, 6.96], [8.053, 8.186, 11.988], [1.895, 8.942, 5.868], [1.308, 4.969, 9.712], [9.952, 2.892, 6.831], [6.951, 3.549, 5.334], [3.434, 4.455, 7.242], [9.718, 8.455, 5.716], [8.378, 7.651, 6.251], [4.551, 2.493, 11.963], [2.087, 3.555, 9.703], [3.227, 8.516, 6.723], [6.689, 8.465, 11.192], [0.446, 5.014, 11.062], [4.83, 10.215, 11.813], [3.613, 6.975, 6.395], [9.141, 3.994, 12.291], [4.617, 5.028, 10.999], [6.135, 9.835, 6.325], [0.214, 5.174, 8.42], [0.512, 7.299, 9.161], [7.961, 9.084, 13.425], [0.296, 9.447, 7.922], [5.799, 5.492, 6.699], [4.536, 6.521, 14.079], [8.182, 6.731, 12.667], [2.254, -0.487, 22.83], [6.088, 8.267, 22.351], [7.302, 6.582, 20.794], [0.885, -0.484, 24.303], [6.709, 3.718, 12.036], [10.091, 1.262, 23.931], [2.253, 6.513, 22.829], [10.091, 8.261, 23.933], [5.004, 6.639, 15.684], [1.178, 8.183, 19.018], [8.677, 0.18, 15.721], [10.061, -0.027, 20.364], [6.134, 6.516, 24.309], [3.279, 8.321, 20.135], [8.945, -0.488, 24.359], [3.084, 4.703, 19.663], [3.365, 1.263, 22.547], [10.03, 4.645, 20.416], [3.465, 5.737, 17.997], [3.313, 0.93, 16.139], [0.886, 6.515, 24.304], [8.945, 3.013, 24.358], [4.838, 8.261, 23.934], [7.502, 6.513, 22.835], [4.85, 9.484, 20.349], [0.838, 4.768, 22.346], [7.684, 9.57, 17.234], [8.613, 1.263, 22.547], [3.831, 1.18, 18.992], [7.395, -0.334, 20.781], [6.558, 4.883, 19.991], [2.253, 3.013, 22.83], [5.207, 1.626, 20.383], [8.945, 6.512, 24.36], [6.134, -0.486, 24.308], [8.614, 4.764, 22.546], [6.775, 3.074, 14.673], [9.734, 1.828, 16.483], [8.616, 8.262, 22.547], [6.134, 3.014, 24.31], [4.837, 4.762, 23.936], [2.939, 6.678, 14.088], [2.2, 2.984, 20.717], [4.838, 1.261, 23.936], [8.405, 1.247, 19.932], [8.478, 8.572, 19.069], [0.839, 8.267, 22.347], [6.087, 4.767, 22.352], [9.995, 6.555, 20.782], [0.885, 3.014, 24.302], [3.693, 3.014, 24.358], [8.85, 0.73, 18.076], [7.124, 2.838, 20.753], [1.134, 1.265, 20.229], [9.92, 2.546, 20.473], [7.503, -0.488, 22.836], [2.205, -0.486, 20.723], [6.364, 1.315, 18.881], [7.765, 5.499, 15.359], [3.693, -0.488, 24.358], [6.534, 8.348, 20.098], [0.838, 1.268, 22.345], [3.367, 8.263, 22.543], [2.536, 6.436, 20.707], [10.09, 4.762, 23.932], [7.502, 3.013, 22.835], [6.087, 1.268, 22.352], [8.733, 7.095, 14.565], [5.0, 6.74, 19.762], [3.692, 6.512, 24.357], [10.084, 8.396, 20.211], [3.366, 4.763, 22.545], [2.376, 9.467, 14.86], [5.348, 3.005, 16.858], [0.545, 3.596, 16.51], [6.248, 5.322, 17.881], [4.954, 6.782, 17.594], [10.612, 0.047, 12.57], [5.987, 0.051, 16.635], [6.122, 8.303, 18.088], [1.307, 7.617, 14.384], [1.208, 8.132, 12.532], [3.48, 8.271, 18.039], [0.738, 1.996, 18.275], [4.79, 3.679, 20.029], [10.541, 6.269, 14.441], [0.914, 4.525, 18.89], [2.068, 0.072, 15.835], [1.656, 9.95, 17.235], [10.163, 8.823, 14.534], [1.423, 7.437, 16.395], [1.28, 3.407, 17.799], [8.314, 3.192, 17.004], [7.983, 2.821, 13.198], [9.21, -0.01, 13.875], [4.843, 1.312, 17.334], [8.407, 4.622, 19.418], [4.903, 5.009, 13.538], [0.874, 0.925, 15.453], [6.944, 4.099, 16.257]]}, "run_times": ["melt and quench of 2 cells with the learned potential PET-MAD, 64 runs (172 atoms): 3,131 to 8,071 s each on 4 vCPUs (AMD EPYC).", "r²SCAN relaxation, 128 runs (172 atoms): 114 to 1,486 s each on 16 vCPUs (AMD EPYC, Intel Xeon).", "HSE06 single point, 4 runs (172 atoms): 612 to 1,026 s each on 16 vCPUs (AMD EPYC, Intel Xeon)."]}